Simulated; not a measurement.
{"step": "(CH3)3CNH2* → CH3C(CH2)(CH3)NH2* + H*", "face": "β-Mo₂N(001)", "about": "Part of a network of reactions for the thermal atomic layer deposition of Mo2N on itself. The slab was cut from the crystal at rev-vdW-DF2's lattice (a = 4.244, c = 7.987 Å), and is 10.3 Å thick, with its lowest 67% of atoms held and Mo and N outermost. In rev-vdW-DF2 it had the lowest surface energy of 12 endings with the film's own formula, of 8 low-index faces that aren't polar, each in its smallest cell. In rev-vdW-DF2's tests of this slab with Cl, CO and an adatom, a finer k-mesh than the energies' moved an energy of adsorption by up to 0.03 eV (1.3%), a wider cell (where the site was the same) by 0.01 eV (0.4%), and more held layers by 0.01 eV (0.6%), where the percentages are of those energies' mean size. In rev-vdW-DF2 3.5% of the bulk crystal's phonon modes are imaginary, down to 125i cm⁻¹, so it may distort, though this slab didn't. By that functional's static energies this ending would take up more N wherever the film is stable, so a lone fragment here binds to a face that would probably be partly covered. Vibrations are taken on a rigid slab, so by the reduced mass the stretch of a bond to one of its N, other than H's, can be a quarter or more too low. The film is taken to be this form of the crystal, though it may grow in another, or be amorphous.", "method": "Plane-wave PAW DFT in our DFT code. rev-vdW-DF2 made the structures and vibrations, from starts that learned potentials proposed, and r²SCAN+rVV10, optB88-vdW and RPBE are single points on those structures. optB88-vdW is close kin to rev-vdW-DF2, so their agreement shows little, and RPBE has no dispersion, so it binds large fragments too weakly. A star marks what is adsorbed. Each fragment is alone in its cell on a clean face, where a film that grows is crowded and rough. Energies are electronic, with no zero-point energy unless they say so. The slab is Mo72N36, with its lowest 72 atoms held, in a cell of 1.08 nm² by 30 Å, with a dipole correction. Its k-mesh is 2×2 shifted for structures and 3×3 shifted for energies, which are extrapolated from a Gaussian smearing of 0.2 eV. Each energy had a search for lower electronic states. rev-vdW-DF2's also tested for a magnet, and the other methods have spin only where it found one. Wavenumbers are with the slab held still, so by the reduced mass the stretch of a bond to one of its atoms is too low, by up to about half where that atom is much the lighter. Reactants and products are each at their lowest found, and apart, from runs that aren't among those timed here. Free molecules and solids were relaxed in rev-vdW-DF2 too, in cells and meshes of their own, and each method has one cutoff for them and the slab. Atoms count as bonded within 1.22 times the sum of their covalent radii plus 0.1 Å, and hollows of different stacking aren't told apart.", "search": "The learned potential PET-MAD began 18 scans and 40 guesses with the bonds half made, and refined the lowest, which it also tried at 24 other places. Another learned potential climbed from 32 copies of the lowest tops. DFT tried 3 of the lowest paths, and a lower one may exist. Moves between sites and conformers are taken to be faster than the step. One calculator jumped between all these structures, which is the likely cause of any warning on its trajectory's energy.", "known_errors": ["Against 15 barriers of small molecules on Ru, Rh, Ir and NiAl, derived from measurements (three are those of functionals that match molecular beams, one of them RPBE), the mean absolute error was 0.41 eV (46% of the mean size) in rev-vdW-DF2, 0.50 (55%) in r²SCAN+rVV10, 0.35 (39%) in optB88-vdW and 0.16 (18%) in RPBE. On average rev-vdW-DF2 put the 7 from the gas 0.56 eV (77%) too low, the 5 splittings on the surface 0.29 eV (31%) too low and the 3 recombinations 0.28 eV (22%) too high. In rev-vdW-DF2, 29 differences between them of over 0.2 eV (0.87 on average) were 58% off, and 86% had the right sign. So rev-vdW-DF2 missed our pass mark (0.2 eV and 25%, with differences under 50% off and 85% right in sign). RPBE met it. Trends between faces are barely tested. No measured case had a halogen, a precursor or a large ligand, or was on Mo or a silicide.", "A random 162 steps were searched again on PET-MAD alone, about three times as hard and from another seed. In rev-vdW-DF2 its top was over 0.1 eV lower (about 14% of a typical barrier) in 24, and that much higher in 11. Only 10 of the lower ones were converged saddles that lead to the products, and those were at most 0.5 eV lower.", "As a test of the program alone, VASP made r²SCAN+rVV10 single points on the same structures for 1099 steps of smaller fragments without spin. Its barriers differed from our DFT code's by a mean 0.004 eV (0.6% of their mean size), and by at most 0.03."], "outcome": "The top is a saddle that was converged on DFT's forces, with a negative curvature along its mode. DFT relaxations from its two sides gave the structures before and after it. Those could stop at 0.05 eV/Å, so either may be a shelf and no true minimum.", "top_above_the_reactants_eV": {"rev-vdW-DF2": 0.65, "r²SCAN+rVV10": 0.68, "optB88-vdW": 0.73, "RPBE": 0.89, "range": "0.24 eV, 33% of their mean size (0.08 eV without RPBE)"}, "top_above_the_free_molecule_eV": {"rev-vdW-DF2": -0.95, "r²SCAN+rVV10": -1.06, "optB88-vdW": -0.94, "RPBE": 0.43, "range": "1.49 eV, 176% of their mean size (0.12 eV without RPBE)", "signs": "differ, but only by RPBE's"}, "reaction_energy_eV": {"rev-vdW-DF2": -0.2, "r²SCAN+rVV10": -0.24, "optB88-vdW": -0.12, "RPBE": 0.09, "range": "0.33 eV, 203% of their mean size (0.12 eV without RPBE)", "signs": "differ, but only by RPBE's"}, "rates": {"about": "By transition-state theory, at kT/h over the highest in free energy of the top and the two sides, with no tunnelling, diffusion or count of equivalent paths. Where two fragments meet, a constant is per site, and is to be multiplied by both coverages. The adsorbate's atoms vibrate harmonically on a rigid slab, with imaginary modes and those under 50 cm⁻¹ raised to that, which understates the entropy of what is loosely bound.", "°C": [200, 300, 400], "forward": {"rev-vdW-DF2_zero_point_change_to_the_top_eV": -0.15, "rev-vdW-DF2_prefactor_over_the_top_at_300_°C_per_s": "9.4e+11", "log10_rate_constant_per_s": {"rev-vdW-DF2": [6.7, 7.6, 8.3], "r²SCAN+rVV10": [6.3, 7.3, 8.0], "optB88-vdW": [5.8, 6.9, 7.7], "RPBE": [4.0, 5.5, 6.5], "range": [2.7, 2.1, 1.8], "range_without_RPBE": [0.9, 0.7, 0.6]}}, "backward": {"rev-vdW-DF2_zero_point_change_to_the_top_eV": 0.03, "rev-vdW-DF2_prefactor_over_the_top_at_300_°C_per_s": "9.0e+12", "log10_rate_constant_per_s": {"rev-vdW-DF2": [3.5, 5.2, 6.4], "r²SCAN+rVV10": [2.8, 4.6, 5.8], "optB88-vdW": [3.5, 5.2, 6.4], "RPBE": [4.0, 5.6, 6.7], "range": [1.2, 1.0, 0.9], "range_without_RPBE": [0.7, 0.6, 0.6]}}, "from_the_gas": {"about": "Of an ideal gas that is trapped at every collision, and then either leaves or takes this step, on 15 sites a nm².", "collisions_per_site_and_s_at_10_Pa": [9400.0, 8600.0, 7900.0], "log10_chance_per_collision": {"rev-vdW-DF2": [0.0, 0.0, 0.0], "r²SCAN+rVV10": [0.0, 0.0, 0.0], "optB88-vdW": [0.0, 0.0, 0.0], "RPBE": [-9.1, -8.4, -7.8], "range": [9.1, 8.4, 7.8], "range_without_RPBE": [0.0, 0.0, 0.0]}}}, "in_rev-vdW-DF2": {"apart": {"(CH3)3CNH2*": "N to 1 Mo", "CH3C(CH2)(CH3)NH2*": "C to 1 Mo; N to 1 Mo", "H*": "H to 4 Mo"}, "along_the_path": {"before": {"eV_against_the_top_on_the_structures_mesh": -0.65, "parting_C6–H8_Å": 1.11, "bonded": "N to 1 Mo"}, "top": {"eV_against_the_top_on_the_structures_mesh": 0.0, "parting_C6–H8_Å": 1.53, "bonded": "C to 1 Mo; H to 1 Mo; N to 1 Mo"}, "after": {"eV_against_the_top_on_the_structures_mesh": -0.76, "parting_C6–H8_Å": 2.86, "bonded": "C to 1 Mo; H to 4 Mo; N to 1 Mo"}}, "at_the_top": {"bonds_to_the_slab_Å": {"C6–Mo(s)": [2.38], "H8–Mo(s)": [1.81], "N14–Mo(s)": [2.26]}, "own_bonds_Å": {"C1–C5": 1.54, "C5–C6": 1.54, "C5–C10": 1.53, "C5–N14": 1.51}, "bader_charge_e": -0.32, "bader_charges_e": {"C1": 0.02, "C5": 0.31, "C6": -0.22, "C10": 0.01, "N14": -1.0}, "work_function_eV": {"clean": 4.15, "with_it": 3.3}, "d_band_centre_of_the_bonded_atoms_when_clean_eV": -0.3, "largest_move_of_a_slab_atom_Å": 0.13, "wavenumbers_cm-1": "1020i 66 94 120 159 199 220 237 286 349 370 414 490 534 600 607 732 799 872 891 918 970 1012 1043 1079 1094 1160 1216 1296 1335 1363 1386 1407 1423 1438 1449 1558 1637 2868 2896 2929 2967 2991 2994 3012 3017 3299 3367", "structure_Å": "C1 0.00 0.00 4.21; H2 -1.08 -0.18 4.11; H3 0.42 -0.81 4.82; H4 0.15 0.95 4.75; C5 0.67 0.03 2.83; C6 0.40 -1.30 2.10; H7 -0.68 -1.53 2.16; H8 1.40 -1.05 0.97; H9 0.95 -2.11 2.60; C10 2.16 0.33 2.99; H11 2.32 1.27 3.55; H12 2.66 0.42 2.01; H13 2.65 -0.48 3.54; N14 0.05 1.16 2.03; H15 0.37 2.06 2.43; H16 -0.97 1.14 2.18; Mo(s) 0.21 -1.64 -0.25; Mo(s) 0.14 1.31 -0.22"}}, "notes": ["No barrier was sought between the gas and its adsorbed state."], "run_times": ["a search for a fragment's poses with the learned potential PET-MAD (124 atoms): 905 s on 16 vCPUs (AMD EPYC).", "a search for a step's saddles with the learned potential PET-MAD (124 atoms): 1,674 s on 16 vCPUs (AMD EPYC).", "rev-vdW-DF2 search for a saddle and its ends in our DFT code, with the learned potential PET-MAD choosing the steps (124 atoms): 1,181 s on 16 vCPUs (AMD EPYC).", "rev-vdW-DF2 relaxation of a slab in our DFT code (108 atoms): 56 s on 16 vCPUs (AMD EPYC).", "rev-vdW-DF2 single point on a slab in our DFT code, with a search for lower electronic states, 3 runs (108 to 124 atoms): 44 to 733 s each on 16 vCPUs (AMD EPYC, Intel Xeon).", "r²SCAN+rVV10 single point on a slab in our DFT code, with a search for lower electronic states, 2 runs (108 to 124 atoms): 206 to 287 s each on 16 vCPUs (AMD EPYC).", "optB88-vdW single point on a slab in our DFT code, with a search for lower electronic states, 2 runs (108 to 124 atoms): 103 to 107 s each on 16 vCPUs (Intel Xeon).", "RPBE single point on a slab in our DFT code, with a search for lower electronic states, 2 runs (108 to 124 atoms): 61 to 133 s each on 16 vCPUs (AMD EPYC).", "searches for saddles and their ends with a learned potential, and not DFT (124 atoms): 22 s on one shared H100.", "rev-vdW-DF2 force constants of an adsorbate by finite differences in our DFT code, 3 runs (124 atoms): 606 to 2,059 s each on 16 vCPUs (AMD EPYC, Intel Xeon)."]}